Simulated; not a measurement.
{"title": "Selective deposition: Ru(acac)₃ [tris(acetylacetonato)ruthenium] on a layer of the inhibitor SiMe₂(NMe₂)₂ [bis(dimethylamino)dimethylsilane] on amorphous SiO₂ with 4.1 OH per nm²", "layer": {"each_molecule_binds_by": "SiMe₂(NMe₂)₂ + H* → SiC₄H₁₂N* + C₂H₇N", "molecules_in_the_full_cell": 3, "molecules_per_nm2": 2.1, "note": "The layer is taken as given here, whether or not it would form and last at a process's temperature."}, "notation": "A star marks what is bound to the surface, and an inhibitor's group is written as its formula in square brackets.", "series": [{"series": "Selective deposition: Ru(acac)₃ [tris(acetylacetonato)ruthenium] on a layer of SiMe₂(NMe₂)₂ [bis(dimethylamino)dimethylsilane] on each surface", "what_changes": "the surface"}, {"series": "Selective deposition: each precursor on a layer of SiMe₂(NMe₂)₂ [bis(dimethylamino)dimethylsilane] on amorphous SiO₂ with 4.1 OH per nm²", "what_changes": "the precursor"}, {"series": "Selective deposition: Ru(acac)₃ [tris(acetylacetonato)ruthenium] on a layer of each inhibitor on amorphous SiO₂ with 4.1 OH per nm²", "what_changes": "the inhibitor"}], "method": {"slab": "The slab was cut from a glass that the learned potential PET-MAD-S 1.6 quenched from the melt, and that r²SCAN+rVV10 relaxed to zero stress. Its lower part is held, and the cut bonds there are capped with H or OH. That potential chose which silanols to condense, and annealed the top, and r²SCAN+rVV10 then chose among several forms. Learned potentials proposed the layer's packing. For this record DFT relaxed all but the 34 held atoms of the slab's 152 (Si₃₂C₁₂H₄₅N₃O₆₀), in a periodic cell of 12.05 by 12.04 Å at 91° (1.45 nm²) that is 32.5 Å high. Those atoms and that height are the full layer's.", "dft": "Plane-wave PAW DFT, with a cutoff of 540 eV (around which the plane waves fade out), the Γ point alone, Gaussian smearing of 0.01 eV and a dipole correction. Each gas is one molecule in a box, at the same cutoff. Structures were converged on r²SCAN+rVV10's own forces, to 0.05 eV/Å, or at worst 0.1, unless a doubt says otherwise, by our optimiser, in which a learned potential only chooses the next point. Each energy is then a single point with a search for lower electronic states, magnetic ones included. The values in HSE06-D3(BJ), optB88-vdW and rev-vdW-DF2 are such single points on r²SCAN+rVV10's structures, and not those methods' own minima or saddles.", "search": "The structures were proposed by the potential PET-MAD (PET-MAD-S 1.6, learned from r²SCAN without spin), with D3(BJ) added. For binding, the whole precursor was dropped on the layer from up to 30 starts, and the lowest were briefly annealed with the layer. A reaction's own start counts as bound too, unless the potential's way in to it has a hump that would hinder it. A lower start behind such a hump is noted, or listed as a reaction if it binds by over 1.8 eV. Each search's energies count from the lowest, in DFT, of a few forms of the layer alone, among them any lower one that it had itself made. These reactions were searched, unless a note says otherwise: up to three sorts with the face itself, at the roomiest places that the layer leaves, and the likeliest of a few sorts of attack on the inhibitor. For each, the precursor was lowered into the layer from up to 30 starts, held with its bonds half made, and annealed. The lowest structures were climbed to saddles, or scanned along those bonds. Where the top was low, the precursor was also drawn back out by stages, to look for a higher point on its way in. DFT then converged the best path's top and its products, but didn't follow the path between them. A saddle has a negative curvature in DFT along the reacting bonds, and may have soft unstable motions besides. Where none was reached, the top is a structure that springs held, without the springs' energy, which can lie above or below the true saddle. Where the way in has a top too, the values are for the one whose free energy at 500 K is estimated to be higher, and each rate takes whichever is higher by its own method and temperature. A second learned potential also annealed some of the best structures, and its structure is used where DFT found that clearly lower. A lower pose or path, or another reaction altogether, may exist.", "states": "All of these are r²SCAN+rVV10's, unless a key names another method. An atom's number is its place in the cell, and a bonded neighbour is any atom within about 1.3 times the sum of the covalent radii, which at a saddle can be a mere contact. Energies count from the surface before the step, with any arriving gas far away. Atoms' moments are Hirshfeld's. A slab's gap and edges are those of the whole thin slab at its k-points, surface states and underside included, so they aren't the material's own. The dipole is the whole cell's, and is positive where its positive end is on top. The room above a site is the mean distance to the inhibitors' nearest heavy atom from points 1.5, 3 and 4.5 Å above it, each counted up to 6 Å. Positions are those of the precursor and the atoms that hold it, with the vacuum along +z.", "rates": "Rates are by transition-state theory, from each named method's energies on r²SCAN+rVV10's structures, with a value for each temperature. The spread is the range of the methods' logarithms. rev-vdW-DF2 and optB88-vdW are close kin, so their agreement shows little. Gases are ideal, with their translation, rigid rotation, symmetry number and spin. Calculated vibrations are r²SCAN+rVV10's harmonic ones, of the whole molecule and of the surface's light atoms that it engages. A small imaginary one counts as real, and any under 50 cm⁻¹ is raised to that. Estimated vibrations come from a rule of ours, which turns a gas's rigid motions into soft vibrations and is fitted to calculated ones, so their prefactors are only typical ones. On 919 calculated states, most of them outside that fit, it misses the free energy's thermal part by 12% on average (about 13-fold in a rate at 280 °C), and by far more with bulky ligands, so it's shifted to match a like calculated state where there is one. For a bulky precursor that is bonded or reacting on an insulator's layer, that shift instead comes from fits of ours to how tightly its structure is held, made on about 4,000 calculated states. With each face left out in turn, they miss those states' thermal part by 5% on average (about threefold in a rate at 250 °C). They're less sure in the most crowded states, and at a top that is no saddle. Every site is taken to cover 0.2 nm², to match the calculated one, to ignore its neighbours and to trap each molecule that strikes it while it's empty. Desorption follows from that by detailed balance. “At once” marks a constant over kT/h, about 10¹³ s⁻¹, where this theory fails and no spread is given. A reaction's rate is how fast an unreacted site is converted for good, if that were its only reaction. A product can fall back until its by-product leaves, or until a further step uses it up, which is assumed to take a second. Only the time that a site spends unreacted is counted, so a rate can exceed that step's. The rate includes the wait for a molecule, so it can't exceed the collisions, and methods that all reach that limit may still differ on the barrier. Tunnelling, other conformers and a weakly bound molecule's free gliding are left out, so the spread isn't the whole error. These are single steps on an ideal face, and not rates of growth."}, "known_errors": ["This method's transition states missed our check against measurements: r²SCAN+rVV10 put 18 of 19, mostly of small molecules on silicon and metals, lower against the gas than experiments do, and was off by 0.38 eV on average (76% of their mean size, or 3.7 decades in a rate at 250 °C), and rev-vdW-DF2 by 0.30 eV (59%). A second check judged r²SCAN+rVV10's mean errors by pass marks that we fixed beforehand. Its measurements are mostly of small molecules, and its desorptions mostly of weakly bound ones, near 200 K. The 55 free-energy barriers to desorption from metals were 22% off, mostly too high, which passes, but is no better than guessing one value for all (rev-vdW-DF2 was 30% off, mostly too low, and misses). Without Au and Ag r²SCAN+rVV10's error is 32%, which would miss. The 31 on bare oxides and graphite were 18% off, which passes (rev-vdW-DF2 was 29% off, and misses). The 20 prefactors of desorption were 1.5 decades off, mostly too high, which only just passes, but is no better than guessing one value for all. The 16 free-energy barriers to a first reaction on metals were 26% off, mostly too low, which misses (rev-vdW-DF2 was 26% off, mostly too low, and misses). The 14 free-energy barriers to a layer's decomposition on metals were 51% off, mostly too high, which misses, and is no better than guessing one value for all (rev-vdW-DF2 was 50% off, and misses). The worst was four times too high, in a perfect layer that left its fragments no free site, and 3 more layers gave no value. The 10 chances that a precursor reacts at a collision were 4.2 decades off, too high in 8, which misses, and is no better than guessing one value for all (rev-vdW-DF2 was 4.0 decades off, too high in 8, and misses). About half of those references are our estimates from the dose that saturates a face, whereas the calculation is for its best site. The 12 chances that H₂ or CH₄ reacts at a collision with a metal were 1.6 decades off, too high in 12, which passes (rev-vdW-DF2 was 1.0 decades off, too high in 10, and passes). The 43 full layers' densities were 27% off, which misses. On metals the outcome was right for 42 of 43 molecules that react on heating, and 18 of 27 that leave whole, which misses. Another 5 of its slowest cases hadn't ended. No rate was checked for a precursor of Mo, Ru or Hf, on a native oxide, or for any precursor on a layer.", "The layer is one packing in a small periodic cell, on an ideal slab, and a missing molecule repeats in every cell. A real layer has a range of gaps, and boundaries and dirt, and can spread aside to make room. A co-reactant can also change it, as by hydrolysing a silane's remaining ligands. So these numbers don't say whether a real film grows. No barrier in a layer has been checked against a measurement.", "Forty cases on layers were searched again, from another seed and with twice the effort. In r²SCAN+rVV10, 76 bound states moved by 0.06 eV on average (5% of the binding), and three were lower by 0.2 to 0.9 eV. 126 reactions' tops moved by 0.15 eV (13% of their mean distance from the gas's level): 12 were lower by 0.2 to 1.3 eV, and 14 higher by 0.2 to 1.0. So the fastest rate at 250 °C moved over a hundredfold on 17 of 75 faces. Both searches share their potentials and their rules for sites, and can miss the same path.", "Outside the rates, energies are electronic ones, extrapolated to no smearing, with no zero-point, thermal or entropy terms and no spin–orbit coupling. They hold for this slab and coverage, and the slab's size wasn't varied for this case.", "These are calculated steps on ideal slabs, and no forecast of whether or where a film grows, even where the methods agree. A rule that we built on such steps called 22 of 50 published cases of selective deposition rightly (44%), where always saying “no selectivity” gets 25.", "The SiO₂ slab isn't in its lowest form. The values here count from the slab as it was prepared, unless they say otherwise."], "doubts": ["This is one patch of 1.5 nm² of one glass, whose sites differ from each other and from other patches'. It has strained small rings, and hollows about 5 Å deep."], "on_the_full_layer": {"doubts": ["Some of these results are doubtful; see the notes after them."], "the_layer_alone": {"room_above_the_roomiest_site_Å": 3.6, "gap_eV": {"r²SCAN+rVV10": 3.87, "HSE06-D3(BJ)": 4.78}, "band_edges_from_the_vacuum_eV": {"r²SCAN+rVV10": {"highest_filled": -5.0, "lowest_empty": -1.13}, "HSE06-D3(BJ)": {"highest_filled": -5.66, "lowest_empty": -0.88}}, "dipole_e_Å": 0.12}, "binding": {"doubts": ["Some of these results are doubtful; see the notes after them."], "value": {"quantity": "adsorption energy of the whole precursor, which is negative where it binds", "eV": {"r²SCAN+rVV10": -0.9, "HSE06-D3(BJ)": -0.94, "optB88-vdW": -1.21, "rev-vdW-DF2": -0.82}, "agreement": "The slab's 4 methods with dispersion agree on the sign, and span 0.39 eV, or 43% of r²SCAN+rVV10's value."}, "held_by": "no bond or hydrogen bond, going by distances", "shortest_distances_Å": {"its O to an inhibitor's H": 2.24}, "height_of_its_Ru_above_the_undisturbed_layer's_highest_heavy_atom_Å": 2.8, "bader_charge_of_the_bound_molecule_e": -0.01, "notes_on_the_results": {"doubts": ["The bound precursor comes within 2.7 Å of its periodic image, so its energy includes that contact."]}}, "reactions": [{"sort": "exchange of its acac with the face's O–H", "equation": "O–H* + Ru(acac)₃ → O–Ru(acac)₂* + Hacac"}, {"sort": "an attack across the Si–O bond that anchors the inhibitor", "equation": "O–[C₄H₁₂NSi]* + Ru(acac)₃ → O–Ru(acac)₂* + [C₄H₁₂NSi]acac"}], "rates": {"celsius": [150, 250, 350], "gas_pressure_Pa": 10, "log10_collisions_with_a_site_per_second": [4.1, 4.1, 4.0], "the_whole_molecule": {"vibrations": "estimated", "entropy_of_adsorption_J_per_mol_K_at_250_C_and_1_bar": -219, "desorption": {"log10_prefactor_per_second_at_250_C": 19.3, "arrhenius_activation_energy_eV_at_250_C": {"r²SCAN+rVV10": 0.79, "rev-vdW-DF2": 0.71, "optB88-vdW": 1.1, "HSE06-D3(BJ)": 0.83}, "log10_rate_constant_per_second": {"r²SCAN+rVV10": [9.9, 11.7, 12.9], "rev-vdW-DF2": [10.8, 12.4, "at once"], "optB88-vdW": [6.2, 8.7, 10.4], "HSE06-D3(BJ)": [9.4, 11.3, 12.6], "spread": [4.6, 3.7, null]}}, "log10_share_of_sites_taken_if_it_did_not_react": {"r²SCAN+rVV10": [-5.8, -7.6, -8.9], "rev-vdW-DF2": [-6.7, -8.4, -9.5], "optB88-vdW": [-2.1, -4.6, -6.3], "HSE06-D3(BJ)": [-5.3, -7.3, -8.6], "spread": [4.6, 3.8, 3.2]}}, "reactions": [{"equation": "O–H* + Ru(acac)₃ → O–Ru(acac)₂* + Hacac"}, {"equation": "O–[C₄H₁₂NSi]* + Ru(acac)₃ → O–Ru(acac)₂* + [C₄H₁₂NSi]acac, where the inhibitor's group is in square brackets", "vibrations": "estimated", "over_its_transition_state_from_the_bound_molecule": {"log10_prefactor_per_second_at_250_C": 8.1, "log10_rate_constant_per_second": {"r²SCAN+rVV10": [-34.2, -26.1, -20.6], "rev-vdW-DF2": [-38.2, -29.3, -23.3], "optB88-vdW": [-35.7, -27.3, -21.6], "HSE06-D3(BJ)": [-37.5, -28.8, -22.8], "spread": [4.0, 3.2, 2.7]}}, "log10_rate_per_site_per_second_if_it_were_the_only_reaction": {"r²SCAN+rVV10": [-39.9, -33.7, -29.5], "rev-vdW-DF2": [-44.9, -37.7, -32.8], "optB88-vdW": [-37.7, -31.9, -27.9], "HSE06-D3(BJ)": [-42.8, -36.0, -31.4], "spread": [7.2, 5.8, 4.9]}}]}, "notes_on_the_results": {"doubts": ["D3's coefficients for Ru switch near these structures, by a step of about 0.12 eV for each such atom, so HSE06-D3(BJ)'s values are less sure."]}}, "on_the_layer_with_one_molecule_missing": {"doubts": ["Some of these results are doubtful; see the notes after them."], "the_layer_alone": {"room_above_the_roomiest_site_Å": 5.0, "gap_eV": {"r²SCAN+rVV10": 3.87, "HSE06-D3(BJ)": 4.79}, "band_edges_from_the_vacuum_eV": {"r²SCAN+rVV10": {"highest_filled": -5.25, "lowest_empty": -1.38}, "HSE06-D3(BJ)": {"highest_filled": -5.95, "lowest_empty": -1.16}}, "dipole_e_Å": -0.1}, "binding": {"value": {"quantity": "adsorption energy of the whole precursor, which is negative where it binds", "eV": {"r²SCAN+rVV10": -1.21, "HSE06-D3(BJ)": -1.33, "optB88-vdW": -1.71, "rev-vdW-DF2": -1.09}, "agreement": "The slab's 4 methods with dispersion agree on the sign, and span 0.62 eV, or 51% of r²SCAN+rVV10's value."}, "held_by": "hydrogen bonding of its O to the face's H", "shortest_distances_Å": {"its O to the face's H": 1.69}, "height_of_its_Ru_above_the_undisturbed_layer's_highest_heavy_atom_Å": -0.1, "bader_charge_of_the_bound_molecule_e": 0.03, "notes_on_the_results": {"doubts": ["The search met a form of the layer that lies 0.30 eV below the one that it was given, and its energies count from that."]}}, "reactions": [{"sort": "exchange of its acac with the face's O–H", "equation": "O–H* + Ru(acac)₃ → O–Ru(acac)₂* + Hacac", "outcome": "DFT converged a saddle, which in the learned potential leads from the whole precursor to the products. On the way in between the inhibitors, the potential found no hump that lay above both its own top of the reaction and a level 1.1 eV under the gas.", "values": [{"quantity": "energy of the saddle, from the layer and the gas apart", "eV": {"r²SCAN+rVV10": 0.12, "HSE06-D3(BJ)": 0.0, "optB88-vdW": -0.43, "rev-vdW-DF2": 0.26}, "agreement": "The slab's 4 methods with dispersion disagree on the sign, and span 0.69 eV, or 575% of r²SCAN+rVV10's value."}, {"quantity": "barrier, from the bound precursor to the saddle", "eV": {"r²SCAN+rVV10": 1.33, "HSE06-D3(BJ)": 1.33, "optB88-vdW": 1.27, "rev-vdW-DF2": 1.35}, "agreement": "The slab's 4 methods with dispersion span 0.08 eV, or 6% of r²SCAN+rVV10's value."}, {"quantity": "reaction energy with all the products on the surface, from the layer and the gas apart", "eV": {"r²SCAN+rVV10": -0.45, "HSE06-D3(BJ)": -0.57, "optB88-vdW": -0.92, "rev-vdW-DF2": -0.21}, "agreement": "The slab's 4 methods with dispersion agree on the sign, and span 0.71 eV, or 158% of r²SCAN+rVV10's value."}, {"quantity": "reaction energy with its last product in the gas, from the layer and the gas apart", "eV": {"r²SCAN+rVV10": 0.73, "HSE06-D3(BJ)": 0.5, "optB88-vdW": 0.35, "rev-vdW-DF2": 0.78}, "agreement": "The slab's 4 methods with dispersion agree on the sign, and span 0.43 eV, or 59% of r²SCAN+rVV10's value."}], "notes": ["HSE06-D3(BJ)'s values are less sure, since the program warned of the reaction's top and the surface without what leaves (dispersion reference change)."], "states": [{"state": "the reaction's top", "energy_eV": 0.12, "lengths_Å": {"H93–O153": 1.44, "Ru136–O92": 2.58, "O92–H93": 1.02, "Ru136–O153": 2.78, "Ru136–O157": 2.05}, "height_of_its_Ru_above_the_undisturbed_layer's_highest_heavy_atom_Å": -1.0, "bonded_neighbours_Å": {"O92": "H93 1.02, Si71 1.61", "H93": "O92 1.02", "Ru136": "O167 1.95, O139 1.99, O171 1.99, O143 2.00, O157 2.05", "O153": "C152 1.26"}, "bader_charges_e": {"O92": -1.5, "H93": 0.66, "Ru136": 1.67, "O153": -1.25}, "moments_muB": {"cell": 1.0, "Ru136": 0.78}, "gap_eV": {"r²SCAN+rVV10": 1.07, "HSE06-D3(BJ)": 2.6}, "dipole_e_Å": 0.42}, {"state": "the products on the surface", "energy_eV": -0.45, "lengths_Å": {"H93–O153": 1.05, "Ru136–O92": 2.06, "O92–H93": 1.41, "Ru136–O153": 3.65, "Ru136–O157": 2.07}, "height_of_its_Ru_above_the_undisturbed_layer's_highest_heavy_atom_Å": -1.3, "bonded_neighbours_Å": {"O92": "Si71 1.60, Ru136 2.06", "H93": "O153 1.05", "Ru136": "O139 1.96, O167 1.98, O143 2.00, O171 2.01, O92 2.06, O157 2.07", "O153": "H93 1.05, C152 1.29"}, "bader_charges_e": {"O92": -1.47, "H93": 0.67, "Ru136": 1.71, "O153": -1.24}, "moments_muB": {"cell": 1.0, "Ru136": 0.79}, "gap_eV": {"r²SCAN+rVV10": 1.03, "HSE06-D3(BJ)": 2.53}, "dipole_e_Å": 0.48}, {"state": "the surface without what leaves", "energy_eV": 0.73, "lengths_Å": {"Ru136–O92": 1.98}, "height_of_its_Ru_above_the_undisturbed_layer's_highest_heavy_atom_Å": -2.2, "bonded_neighbours_Å": {"O92": "Si71 1.59, Ru136 1.98", "Ru136": "O139 1.94, O143 1.98, O92 1.98, O171 2.00, O167 2.01"}, "bader_charges_e": {"O92": -1.43, "Ru136": 1.63}, "moments_muB": {"cell": 1.0, "Ru136": 0.78}, "gap_eV": {"r²SCAN+rVV10": 1.26, "HSE06-D3(BJ)": 2.76}, "dipole_e_Å": 0.49}], "notes_on_the_results": {"doubts": ["The search met a form of the layer that lies 0.30 eV below the one that it was given, and its energies count from that."]}}, {"sort": "an attack across the Si–O bond that anchors the inhibitor", "equation": "O–[C₄H₁₂NSi]* + Ru(acac)₃ → O–Ru(acac)₂* + [C₄H₁₂NSi]acac", "outcome": "DFT converged a saddle, which in the learned potential leads from the whole precursor to the products. On the way in between the inhibitors, the potential found no hump that lay above both its own top of the reaction and a level 1.1 eV under the gas.", "values": [{"quantity": "energy of the saddle, from the layer and the gas apart", "eV": {"r²SCAN+rVV10": 2.26, "HSE06-D3(BJ)": 2.41, "optB88-vdW": 1.92, "rev-vdW-DF2": 2.49}, "agreement": "The slab's 4 methods with dispersion agree on the sign, and span 0.57 eV, or 25% of r²SCAN+rVV10's value."}, {"quantity": "barrier, from the bound precursor to the saddle", "eV": {"r²SCAN+rVV10": 3.48, "HSE06-D3(BJ)": 3.74, "optB88-vdW": 3.62, "rev-vdW-DF2": 3.58}, "agreement": "The slab's 4 methods with dispersion span 0.26 eV, or 7% of r²SCAN+rVV10's value."}, {"quantity": "reaction energy with all the products on the surface, from the layer and the gas apart", "eV": {"r²SCAN+rVV10": 1.17, "HSE06-D3(BJ)": 1.28, "optB88-vdW": 0.74, "rev-vdW-DF2": 1.34}, "agreement": "The slab's 4 methods with dispersion agree on the sign, and span 0.60 eV, or 51% of r²SCAN+rVV10's value."}, {"quantity": "reaction energy with its last product in the gas, from the layer and the gas apart", "eV": {"r²SCAN+rVV10": 1.7, "HSE06-D3(BJ)": 1.64, "optB88-vdW": 1.54, "rev-vdW-DF2": 1.7}, "agreement": "The slab's 4 methods with dispersion agree on the sign, and span 0.16 eV, or 9% of r²SCAN+rVV10's value."}], "notes": ["HSE06-D3(BJ)'s values are less sure, since the program warned of the reaction's top (dispersion reference change)."], "states": [{"state": "the reaction's top", "energy_eV": 2.26, "lengths_Å": {"Si118–O139": 1.84, "Ru136–O99": 2.94, "Si118–O99": 1.89, "Ru136–O139": 2.74, "Ru136–O143": 2.01}, "height_of_its_Ru_above_the_undisturbed_layer's_highest_heavy_atom_Å": 0.0, "bonded_neighbours_Å": {"O99": "Si79 1.59, Si118 1.89", "Si118": "N128 1.76, O139 1.84, O99 1.89, C119 1.88, C123 1.94", "Ru136": "O157 1.96, O153 1.97, O171 1.99, O143 2.01, O167 2.02", "O139": "C138 1.30, Si118 1.84"}, "bader_charges_e": {"O99": -1.62, "Si118": 3.12, "Ru136": 1.67, "O139": -1.38}, "moments_muB": {"cell": 1.0, "Ru136": 0.79}, "gap_eV": {"r²SCAN+rVV10": 0.95, "HSE06-D3(BJ)": 2.16}, "dipole_e_Å": 0.72}, {"state": "the products on the surface", "energy_eV": 1.17, "lengths_Å": {"Si118–O139": 1.7, "Ru136–O99": 2.07, "Si118–O99": 3.67, "Ru136–O139": 3.49, "Ru136–O143": 2.07}, "height_of_its_Ru_above_the_undisturbed_layer's_highest_heavy_atom_Å": -0.6, "bonded_neighbours_Å": {"O99": "Si79 1.59, Ru136 2.07", "Si118": "O139 1.70, N128 1.73, C119 1.83, C123 1.86", "Ru136": "O153 1.99, O157 2.00, O171 2.00, O167 2.03, O143 2.07, O99 2.07", "O139": "C138 1.31, Si118 1.70"}, "bader_charges_e": {"O99": -1.46, "Si118": 3.1, "Ru136": 1.71, "O139": -1.42}, "moments_muB": {"cell": 1.0, "Ru136": 0.78}, "gap_eV": {"r²SCAN+rVV10": 0.98, "HSE06-D3(BJ)": 2.51}, "dipole_e_Å": 0.74}, {"state": "the surface without what leaves", "energy_eV": 1.7, "lengths_Å": {"Ru136–O99": 1.97}, "height_of_its_Ru_above_the_undisturbed_layer's_highest_heavy_atom_Å": -1.8, "bonded_neighbours_Å": {"O99": "Si79 1.59, Ru136 1.97", "Ru136": "O157 1.95, O153 1.97, O99 1.97, O171 2.00, O167 2.04, O95 2.34"}, "bader_charges_e": {"O99": -1.43, "Ru136": 1.67}, "moments_muB": {"cell": 1.0, "Ru136": 0.79}, "gap_eV": {"r²SCAN+rVV10": 1.18, "HSE06-D3(BJ)": 2.7}, "dipole_e_Å": 0.45}], "notes_on_the_results": {"doubts": ["The search met a form of the layer that lies 0.30 eV below the one that it was given, and its energies count from that."]}}], "rates": {"celsius": [150, 250, 350], "gas_pressure_Pa": 10, "log10_collisions_with_a_site_per_second": [4.1, 4.1, 4.0], "the_whole_molecule": {"vibrations": "estimated", "entropy_of_adsorption_J_per_mol_K_at_250_C_and_1_bar": -219, "desorption": {"log10_prefactor_per_second_at_250_C": 19.3, "arrhenius_activation_energy_eV_at_250_C": {"r²SCAN+rVV10": 1.1, "rev-vdW-DF2": 0.98, "optB88-vdW": 1.59, "HSE06-D3(BJ)": 1.22}, "log10_rate_constant_per_second": {"r²SCAN+rVV10": [6.1, 8.7, 10.4], "rev-vdW-DF2": [7.6, 9.9, 11.4], "optB88-vdW": [0.3, 3.9, 6.4], "HSE06-D3(BJ)": [4.8, 7.5, 9.4], "spread": [7.3, 6.0, 5.0]}}, "log10_share_of_sites_taken_if_it_did_not_react": {"r²SCAN+rVV10": [-2.0, -4.6, -6.3], "rev-vdW-DF2": [-3.5, -5.8, -7.3], "optB88-vdW": [0.0, -0.2, -2.4], "HSE06-D3(BJ)": [-0.7, -3.5, -5.4], "spread": [3.5, 5.6, 4.9]}}, "reactions": [{"equation": "O–H* + Ru(acac)₃ → O–Ru(acac)₂* + Hacac", "vibrations": "calculated and estimated", "over_its_transition_state_from_the_bound_molecule": {"log10_prefactor_per_second_at_250_C": 10.6, "arrhenius_activation_energy_eV_at_250_C": {"r²SCAN+rVV10": 1.31, "rev-vdW-DF2": 1.33, "optB88-vdW": 1.25, "HSE06-D3(BJ)": 1.31}, "log10_rate_constant_per_second": {"r²SCAN+rVV10": [-5.0, -2.0, 0.0], "rev-vdW-DF2": [-5.2, -2.2, -0.1], "optB88-vdW": [-4.3, -1.5, 0.5], "HSE06-D3(BJ)": [-5.0, -2.0, 0.0], "spread": [0.9, 0.7, 0.6]}}, "log10_reverse_rate_constant_per_second": {"r²SCAN+rVV10": [6.3, 7.6, 8.4], "rev-vdW-DF2": [7.5, 8.6, 9.3], "optB88-vdW": [7.2, 8.3, 9.1], "HSE06-D3(BJ)": [6.3, 7.6, 8.4], "spread": [1.2, 1.0, 0.9]}, "desorption_of_its_by_product": {"log10_prefactor_per_second_at_250_C": 19.0, "arrhenius_activation_energy_eV_at_250_C": {"r²SCAN+rVV10": 1.08, "rev-vdW-DF2": 0.88, "optB88-vdW": 1.17, "HSE06-D3(BJ)": 0.97}, "log10_rate_constant_per_second": {"r²SCAN+rVV10": [6.1, 8.6, 10.2], "rev-vdW-DF2": [8.4, 10.5, 11.8], "optB88-vdW": [5.0, 7.7, 9.5], "HSE06-D3(BJ)": [7.4, 9.6, 11.1], "spread": [3.4, 2.8, 2.3]}}, "log10_chance_that_a_colliding_molecule_reacts_before_it_leaves": {"r²SCAN+rVV10": [-11.5, -10.7, -10.3], "rev-vdW-DF2": [-12.9, -12.0, -11.5], "optB88-vdW": [-6.8, -6.1, -6.0], "HSE06-D3(BJ)": [-9.7, -9.5, -9.4], "spread": [6.1, 5.9, 5.5]}, "log10_rate_per_site_per_second_if_it_were_the_only_reaction": {"r²SCAN+rVV10": [-7.4, -6.7, -6.3], "rev-vdW-DF2": [-8.7, -8.0, -7.4], "optB88-vdW": [-6.5, -2.4, -2.0], "HSE06-D3(BJ)": [-5.7, -5.5, -5.3], "spread": [3.0, 5.6, 5.4]}}, {"equation": "O–[C₄H₁₂NSi]* + Ru(acac)₃ → O–Ru(acac)₂* + [C₄H₁₂NSi]acac, where the inhibitor's group is in square brackets", "vibrations": "estimated", "over_its_transition_state_from_the_bound_molecule": {"log10_prefactor_per_second_at_250_C": 10.3, "log10_rate_constant_per_second": {"r²SCAN+rVV10": [-30.9, -23.1, -17.7], "rev-vdW-DF2": [-32.1, -24.0, -18.5], "optB88-vdW": [-32.6, -24.4, -18.9], "HSE06-D3(BJ)": [-34.0, -25.6, -19.8], "spread": [3.1, 2.5, 2.1]}}, "log10_rate_per_site_per_second_if_it_were_the_only_reaction": {"r²SCAN+rVV10": [-33.0, -27.7, -24.0], "rev-vdW-DF2": [-35.6, -29.8, -25.9], "optB88-vdW": [-32.6, -24.7, -21.2], "HSE06-D3(BJ)": [-34.7, -29.0, -25.2], "spread": [3.0, 5.1, 4.7]}}]}, "notes_on_the_results": {"doubts": ["D3's coefficients for Ru switch near these structures, by a step of about 0.12 eV for each such atom, so HSE06-D3(BJ)'s values are less sure."]}}, "run_times": ["annealing of the layer with the learned potential PET-MAD and D3(BJ), 2 runs (135 to 152 atoms): 984 to 1,276 s each on 16 vCPUs (AMD EPYC).", "search for the precursor's poses on the layer with the learned potential PET-MAD and D3(BJ), 2 runs (178 to 195 atoms): 829 to 1,242 s each on 16 vCPUs (AMD EPYC, Intel Xeon).", "search for the precursor's reaction in the layer with the learned potential PET-MAD and D3(BJ), 4 runs (178 to 195 atoms): 3,568 to 5,504 s each on 16 vCPUs (AMD EPYC).", "r²SCAN+rVV10 relaxation of a molecule in the DFT code, with the learned potential PET-MAD choosing the steps, 5 runs (32 to 43 atoms): 41 to 376 s each on 16 vCPUs (AMD EPYC, Intel Xeon).", "r²SCAN+rVV10 single point of a molecule in the DFT code, with a search for lower electronic states, 5 runs (32 to 43 atoms): 31 to 114 s each on 16 vCPUs (AMD EPYC, Intel Xeon).", "r²SCAN+rVV10 relaxation, with the learned potential PET-MAD choosing the steps, 22 runs (135 to 195 atoms): 20 to 1,105 s each on 16 vCPUs (AMD EPYC, Intel Xeon).", "anneals by molecular dynamics, and relaxations with a learned potential, and not DFT, 6 runs (178 to 195 atoms): 129 to 192 s each on one shared H100.", "r²SCAN+rVV10 single point, with a search for lower electronic states, 16 runs (135 to 195 atoms): 89 to 821 s each on 16 vCPUs (AMD EPYC, Intel Xeon).", "r²SCAN+rVV10 search for a saddle in the DFT code, with the learned potential PET-MAD choosing the steps, 6 runs (178 to 195 atoms): 305 to 1,511 s each on 16 vCPUs (AMD EPYC, Intel Xeon).", "r²SCAN+rVV10 relaxation of a molecule in the DFT code, with the learned potential PET-MAD choosing the steps (15 atoms): 41 s on 8 vCPUs (AMD EPYC).", "r²SCAN+rVV10 single point of a molecule in the DFT code, with a search for lower electronic states (15 atoms): 29 s on 8 vCPUs (AMD EPYC).", "search for a free molecule's chelates with the learned potential PET-MAD and D3(BJ), 4 runs (32 atoms): 67 to 88 s each on 8 vCPUs (Intel Xeon).", "rev-vdW-DF2 single point, with a search for lower electronic states, 2 runs (135 to 152 atoms): 56 to 66 s each on 16 vCPUs (AMD EPYC).", "optB88-vdW single point, with a search for lower electronic states, 2 runs (135 to 152 atoms): 70 to 127 s each on 16 vCPUs (AMD EPYC, Intel Xeon).", "HSE06-D3(BJ) single point, with a search for lower electronic states (152 atoms): 16 s on one H100.", "rev-vdW-DF2 single point of a molecule in the DFT code, with a search for lower electronic states, 3 runs (32 to 43 atoms): 30 to 78 s each on 16 vCPUs (AMD EPYC, Intel Xeon).", "optB88-vdW single point of a molecule in the DFT code, with a search for lower electronic states, 3 runs (32 to 43 atoms): 30 to 86 s each on 16 vCPUs (AMD EPYC, Intel Xeon).", "HSE06-D3(BJ) single point of a molecule in the DFT code, with a search for lower electronic states (43 atoms): 18 s on one H200.", "rev-vdW-DF2 single point of a molecule in the DFT code, with a search for lower electronic states (15 atoms): 19 s on 8 vCPUs (AMD EPYC).", "optB88-vdW single point of a molecule in the DFT code, with a search for lower electronic states (15 atoms): 19 s on 8 vCPUs (AMD EPYC).", "HSE06-D3(BJ) single point of a molecule in the DFT code, with a search for lower electronic states (15 atoms): 25 s on 8 vCPUs (AMD EPYC).", "HSE06-D3(BJ) single point of a molecule in the DFT code, with a search for lower electronic states, 2 runs (32 atoms): 35 to 47 s each on 16 vCPUs (AMD EPYC).", "rev-vdW-DF2 single points on 7 structures in the DFT code, with a search for lower electronic states, 2 runs (178 to 195 atoms): 1,188 to 1,793 s each on 16 vCPUs (AMD EPYC, Intel Xeon).", "optB88-vdW single points on 7 structures in the DFT code, with a search for lower electronic states, 2 runs (178 to 195 atoms): 780 to 2,864 s each on 16 vCPUs (AMD EPYC, Intel Xeon).", "HSE06-D3(BJ) single points on 7 structures in the DFT code, with a search for lower electronic states, 2 runs (178 to 195 atoms): 3,226 to 5,169 s each on 16 vCPUs (AMD EPYC).", "HSE06-D3(BJ) single point, with a search for lower electronic states (135 atoms): 20 s on one H200.", "r²SCAN+rVV10 force constants by finite differences in the DFT code, 7 runs (43 to 178 atoms): 255 to 2,509 s each on 16 vCPUs (AMD EPYC, Intel Xeon)."]}